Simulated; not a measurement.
{"material": "amorphous Al₂Be₂O₅ on 4H-SiC", "family": "amorphous insulators on GaN and silicon carbide", "design": {"channel": "4H-SiC", "host": "Al", "guest": "Be", "share": 0.5, "nitrogen": 0}, "what": "one periodic stack of amorphous Al₂Be₂O₅ and 4H-SiC(0001), with two interfaces", "formula": "Al28Be28C120H24O82Si120", "method": "Quenched from the melt with the learned potential PET-MAD, and partly relaxed in r²SCAN with the channel's inner planes held. The barriers use this stack's line-up, HSE06 edges for the channel, and dielectric-dependent PBE0 edges for the vibrating glass. The channel is two mirrored halves, whose backs are capped with hydrogen and face each other across a gap.", "check_against_measurements": {"summary": "Barriers for holes were compared with 18 photoemission values from three groups, mostly of simple oxides on GaN. A change of insulator within one group's values was 0.63 eV off, against 1.03 eV for predicting no change, but among the metal oxides alone it was hardly better than predicting no change. Barriers for electrons failed the same check (1.6 eV off, no better than no change), and oxynitrides, the interface's own dipole and the other properties are unchecked.", "properties": {"barrier for holes": {"bar": "missed, with an error in a change of 0.63 eV, where 0.5 was allowed and predicting no change gives 1.03", "least_change_taken_as_resolved": "0.65 eV"}}, "failed": {"barrier for electrons": "an error in a change of 1.63 eV, against a bar of 0.50 and 1.60 for predicting no change"}}, "known_limit": "Against 12 measured cases on GaN and SiC, ten of this method's conduction edges were within about 0.8 eV, as often high as low. MgO's was about 3 eV too low, and that of an oxide of Al and Ti 1.5 eV too high. So a change in the barrier for electrons between insulators was no better than predicting none.", "caveats": ["By our own rule, a cell is partly crystallised if its cations' strongest Bragg peak is over half a perfect crystal's. Glassy ones have 0.15 to 0.4 of it, and some lie between.", "The hybrid's gaps of these glasses can miss those of real films by about 2 eV either way. Silica's is 9.9 eV against a measured 8.9 (Afanas'ev and Stesmans, 2000), and MgO's barriers on GaN are 2.3 eV for holes and 0.1 for electrons, against a measured 1.2 and 2.8 (Supardan and colleagues, 2019)."], "against_photoemission": "This very pair wasn't compared. In the check's Al₂O₃ on 4H-SiC, the insulator's conduction edge over the channel's valence edge is 0.82 eV below one group's measured value, and the barrier for holes is 0.71 eV above one group's measured value. In the check's Al₂Hf₂O₇ on 4H-SiC, the insulator's conduction edge over the channel's valence edge is 0.24 eV below one group's measured value, and the barrier for holes is 1.01 eV above one group's measured value. This design may miss by another amount.", "quench_ps": 14.1, "partly_crystallised": false, "strongest_bragg_peak_of_the_cations": 0.246, "barriers_ev": {"electrons": 1.809, "holes": 2.724}, "r2scan_gap_at_one_k_point_ev": 2.929, "largest_force_left_ev_angstrom": 0.078, "structure_from_learned_potential": {"lattice_angstrom": [[9.228, 5.328, 0.0], [-9.228, 5.328, 0.0], [0.0, 0.0, 44.112]], "sites_fractional": [["Si", 0.0007, 0.4974, 0.6203], ["Si", 0.1616, 0.8315, 0.6217], ["Si", 0.9991, 0.0045, 0.6206], ["Si", 0.1697, 0.3361, 0.6191], ["Si", 0.3358, 0.6676, 0.6207], ["Si", 0.332, 0.1664, 0.6199], ["Si", 0.5109, 0.5072, 0.6229], ["Si", 0.6691, 0.8344, 0.6214], ["Si", 0.4948, 0.0011, 0.6226], ["Si", 0.6719, 0.338, 0.6228], ["Si", 0.8354, 0.6676, 0.6213], ["Si", 0.833, 0.1702, 0.6221], ["C", 0.1678, 0.6668, 0.6074], ["C", 0.3298, 0.9988, 0.607], ["C", 0.1682, 0.169, 0.6061], ["C", 0.34, 0.5032, 0.6076], ["C", 0.5005, 0.8365, 0.6081], ["C", 0.5028, 0.3355, 0.6088], ["C", 0.6709, 0.6692, 0.6064], ["C", 0.8325, 0.0031, 0.6074], ["C", 0.6633, 0.1675, 0.6083], ["C", 0.8358, 0.5013, 0.6069], ["C", 0.9988, 0.8356, 0.6072], ["C", 0.0019, 0.3333, 0.6059], ["Si", 0.1667, 0.6666, 0.5642], ["Si", 0.3326, 0.9996, 0.5642], ["Si", 0.1667, 0.1668, 0.5636], ["Si", 0.3351, 0.5009, 0.5642], ["Si", 0.5001, 0.8342, 0.5646], ["Si", 0.501, 0.3341, 0.5648], ["Si", 0.6675, 0.667, 0.5641], ["Si", 0.833, 0.0005, 0.5644], ["Si", 0.6657, 0.1668, 0.5649], ["Si", 0.8335, 0.4999, 0.5641], ["Si", 0.9994, 0.8335, 0.5643], ["Si", 0.9999, 0.333, 0.5637], ["C", 0.1667, 0.5, 0.55], ["C", 0.3333, 0.8333, 0.55], ["C", 0.1667, 1.0, 0.55], ["C", 0.3333, 0.3333, 0.55], ["C", 0.5, 0.6667, 0.55], ["C", 0.5, 0.1667, 0.55], ["C", 0.6667, 0.5, 0.55], ["C", 0.8333, 0.8333, 0.55], ["C", 0.6667, 1.0, 0.55], ["C", 0.8333, 0.3333, 0.55], ["C", 0.0, 0.6667, 0.55], ["C", 0.0, 0.1667, 0.55], ["Si", 0.1667, 0.5, 0.5071], ["Si", 0.3333, 0.8333, 0.5071], ["Si", 0.1667, 1.0, 0.5071], ["Si", 0.3333, 0.3333, 0.5071], ["Si", 0.5, 0.6667, 0.5071], ["Si", 0.5, 0.1667, 0.5071], ["Si", 0.6667, 0.5, 0.5071], ["Si", 0.8333, 0.8333, 0.5071], ["Si", 0.6667, 1.0, 0.5071], ["Si", 0.8333, 0.3333, 0.5071], ["Si", 0.0, 0.6667, 0.5071], ["Si", 0.0, 0.1667, 0.5071], ["C", 0.1667, 0.6667, 0.4928], ["C", 0.3333, 0.0, 0.4928], ["C", 0.1667, 0.1667, 0.4928], ["C", 0.3333, 0.5, 0.4928], ["C", 0.5, 0.8333, 0.4928], ["C", 0.5, 0.3333, 0.4928], ["C", 0.6667, 0.6667, 0.4928], ["C", 0.8333, 0.0, 0.4928], ["C", 0.6667, 0.1667, 0.4928], ["C", 0.8333, 0.5, 0.4928], ["C", 0.0, 0.8333, 0.4928], ["C", 0.0, 0.3333, 0.4928], ["Si", 0.1667, 0.6667, 0.45], ["Si", 0.3333, 0.0, 0.45], ["Si", 0.1667, 0.1667, 0.45], ["Si", 0.3333, 0.5, 0.45], ["Si", 0.5, 0.8333, 0.45], ["Si", 0.5, 0.3333, 0.45], ["Si", 0.6667, 0.6667, 0.45], ["Si", 0.8333, 0.0, 0.45], ["Si", 0.6667, 0.1667, 0.45], ["Si", 0.8333, 0.5, 0.45], ["Si", 0.0, 0.8333, 0.45], ["Si", 0.0, 0.3333, 0.45], ["C", 1.0, 0.5, 0.4359], ["C", 0.1667, 0.8333, 0.4359], ["C", 0.0, 0.0, 0.4359], ["C", 0.1667, 0.3333, 0.4359], ["C", 0.3333, 0.6667, 0.4359], ["C", 0.3333, 0.1667, 0.4359], ["C", 0.5, 0.5, 0.4359], ["C", 0.6667, 0.8333, 0.4359], ["C", 0.5, 1.0, 0.4359], ["C", 0.6667, 0.3333, 0.4359], ["C", 0.8333, 0.6667, 0.4359], ["C", 0.8333, 0.1667, 0.4359], ["Si", 1.0, 0.5, 0.3929], ["Si", 0.1667, 0.8333, 0.3929], ["Si", 0.0, 0.0, 0.3929], ["Si", 0.1667, 0.3333, 0.3929], ["Si", 0.3333, 0.6667, 0.3929], ["Si", 0.3333, 0.1667, 0.3929], ["Si", 0.5, 0.5, 0.3929], ["Si", 0.6667, 0.8333, 0.3929], ["Si", 0.5, 1.0, 0.3929], ["Si", 0.6667, 0.3333, 0.3929], ["Si", 0.8333, 0.6667, 0.3929], ["Si", 0.8333, 0.1667, 0.3929], ["C", 0.1667, 0.6667, 0.3786], ["C", 0.3333, 0.0, 0.3786], ["C", 0.1667, 0.1667, 0.3786], ["C", 0.3333, 0.5, 0.3786], ["C", 0.5, 0.8333, 0.3786], ["C", 0.5, 0.3333, 0.3786], ["C", 0.6667, 0.6667, 0.3786], ["C", 0.8333, 0.0, 0.3786], ["C", 0.6667, 0.1667, 0.3786], ["C", 0.8333, 0.5, 0.3786], ["C", 0.0, 0.8333, 0.3786], ["C", 0.0, 0.3333, 0.3786], ["H", 0.1667, 0.6667, 0.3544], ["H", 0.3333, 0.0, 0.3544], ["H", 0.1667, 0.1667, 0.3544], ["H", 0.3333, 0.5, 0.3544], ["H", 0.5, 0.8333, 0.3544], ["H", 0.5, 0.3333, 0.3544], ["H", 0.6667, 0.6667, 0.3544], ["H", 0.8333, 0.0, 0.3544], ["H", 0.6667, 0.1667, 0.3544], ["H", 0.8333, 0.5, 0.3544], ["H", 0.0, 0.8333, 0.3544], ["H", 0.0, 0.3333, 0.3544], ["Si", 0.9998, 0.5018, 0.9996], ["Si", 0.1572, 0.8306, 0.998], ["Si", 0.0047, 0.007, 0.999], ["Si", 0.1758, 0.3419, 0.0005], ["Si", 0.3291, 0.672, 0.9987], ["Si", 0.3391, 0.1693, 0.0004], ["Si", 0.4992, 0.5081, 0.0013], ["Si", 0.6654, 0.8362, 0.0], ["Si", 0.5023, 0.006, 0.9997], ["Si", 0.6702, 0.3399, 0.0015], ["Si", 0.8317, 0.6732, 0.0007], ["Si", 0.8357, 0.1714, 0.001], ["C", 0.1634, 0.6693, 0.0139], ["C", 0.3316, 0.999, 0.0126], ["C", 0.1721, 0.1715, 0.0139], ["C", 0.3346, 0.5082, 0.0149], ["C", 0.499, 0.8381, 0.0133], ["C", 0.5015, 0.3384, 0.0139], ["C", 0.6661, 0.6704, 0.0151], ["C", 0.8355, 0.0038, 0.0133], ["C", 0.6682, 0.1712, 0.015], ["C", 0.8348, 0.5063, 0.0142], ["C", 0.9982, 0.8385, 0.0143], ["C", 0.0042, 0.3362, 0.0138], ["Si", 0.166, 0.6672, 0.0567], ["Si", 0.3326, 0.9991, 0.0566], ["Si", 0.1675, 0.1672, 0.0571], ["Si", 0.3333, 0.5017, 0.0574], ["Si", 0.4996, 0.8341, 0.0567], ["Si", 0.5001, 0.3341, 0.0573], ["Si", 0.6667, 0.6673, 0.0575], ["Si", 0.8339, 0.0004, 0.0568], ["Si", 0.6668, 0.167, 0.0575], ["Si", 0.8339, 0.5014, 0.0572], ["Si", 0.9997, 0.8343, 0.057], ["Si", 0.001, 0.3339, 0.057], ["C", 0.1667, 0.5, 0.0712], ["C", 0.3333, 0.8333, 0.0712], ["C", 0.1667, 1.0, 0.0712], ["C", 0.3333, 0.3333, 0.0712], ["C", 0.5, 0.6667, 0.0712], ["C", 0.5, 0.1667, 0.0712], ["C", 0.6667, 0.5, 0.0712], ["C", 0.8333, 0.8333, 0.0712], ["C", 0.6667, 1.0, 0.0712], ["C", 0.8333, 0.3333, 0.0712], ["C", 0.0, 0.6667, 0.0712], ["C", 0.0, 0.1667, 0.0712], ["Si", 0.1667, 0.5, 0.1142], ["Si", 0.3333, 0.8333, 0.1142], ["Si", 0.1667, 1.0, 0.1142], ["Si", 0.3333, 0.3333, 0.1142], ["Si", 0.5, 0.6667, 0.1142], ["Si", 0.5, 0.1667, 0.1142], ["Si", 0.6667, 0.5, 0.1142], ["Si", 0.8333, 0.8333, 0.1142], ["Si", 0.6667, 1.0, 0.1142], ["Si", 0.8333, 0.3333, 0.1142], ["Si", 0.0, 0.6667, 0.1142], ["Si", 0.0, 0.1667, 0.1142], ["C", 0.1667, 0.6667, 0.1285], ["C", 0.3333, 0.0, 0.1285], ["C", 0.1667, 0.1667, 0.1285], ["C", 0.3333, 0.5, 0.1285], ["C", 0.5, 0.8333, 0.1285], ["C", 0.5, 0.3333, 0.1285], ["C", 0.6667, 0.6667, 0.1285], ["C", 0.8333, 0.0, 0.1285], ["C", 0.6667, 0.1667, 0.1285], ["C", 0.8333, 0.5, 0.1285], ["C", 0.0, 0.8333, 0.1285], ["C", 0.0, 0.3333, 0.1285], ["Si", 0.1667, 0.6667, 0.1712], ["Si", 0.3333, 0.0, 0.1712], ["Si", 0.1667, 0.1667, 0.1712], ["Si", 0.3333, 0.5, 0.1712], ["Si", 0.5, 0.8333, 0.1712], ["Si", 0.5, 0.3333, 0.1712], ["Si", 0.6667, 0.6667, 0.1712], ["Si", 0.8333, 0.0, 0.1712], ["Si", 0.6667, 0.1667, 0.1712], ["Si", 0.8333, 0.5, 0.1712], ["Si", 0.0, 0.8333, 0.1712], ["Si", 0.0, 0.3333, 0.1712], ["C", 1.0, 0.5, 0.1854], ["C", 0.1667, 0.8333, 0.1854], ["C", 0.0, 0.0, 0.1854], ["C", 0.1667, 0.3333, 0.1854], ["C", 0.3333, 0.6667, 0.1854], ["C", 0.3333, 0.1667, 0.1854], ["C", 0.5, 0.5, 0.1854], ["C", 0.6667, 0.8333, 0.1854], ["C", 0.5, 1.0, 0.1854], ["C", 0.6667, 0.3333, 0.1854], ["C", 0.8333, 0.6667, 0.1854], ["C", 0.8333, 0.1667, 0.1854], ["Si", 1.0, 0.5, 0.2283], ["Si", 0.1667, 0.8333, 0.2283], ["Si", 0.0, 0.0, 0.2283], ["Si", 0.1667, 0.3333, 0.2283], ["Si", 0.3333, 0.6667, 0.2283], ["Si", 0.3333, 0.1667, 0.2283], ["Si", 0.5, 0.5, 0.2283], ["Si", 0.6667, 0.8333, 0.2283], ["Si", 0.5, 1.0, 0.2283], ["Si", 0.6667, 0.3333, 0.2283], ["Si", 0.8333, 0.6667, 0.2283], ["Si", 0.8333, 0.1667, 0.2283], ["C", 0.1667, 0.6667, 0.2426], ["C", 0.3333, 0.0, 0.2426], ["C", 0.1667, 0.1667, 0.2426], ["C", 0.3333, 0.5, 0.2426], ["C", 0.5, 0.8333, 0.2426], ["C", 0.5, 0.3333, 0.2426], ["C", 0.6667, 0.6667, 0.2426], ["C", 0.8333, 0.0, 0.2426], ["C", 0.6667, 0.1667, 0.2426], ["C", 0.8333, 0.5, 0.2426], ["C", 0.0, 0.8333, 0.2426], ["C", 0.0, 0.3333, 0.2426], ["H", 0.1667, 0.6667, 0.2669], ["H", 0.3333, 0.0, 0.2669], ["H", 0.1667, 0.1667, 0.2669], ["H", 0.3333, 0.5, 0.2669], ["H", 0.5, 0.8333, 0.2669], ["H", 0.5, 0.3333, 0.2669], ["H", 0.6667, 0.6667, 0.2669], ["H", 0.8333, 0.0, 0.2669], ["H", 0.6667, 0.1667, 0.2669], ["H", 0.8333, 0.5, 0.2669], ["H", 0.0, 0.8333, 0.2669], ["H", 0.0, 0.3333, 0.2669], ["Be", 0.4934, 0.8031, 0.8455], ["Al", 0.0593, 0.8988, 0.7384], ["O", 0.6619, 0.8271, 0.9636], ["Al", 0.6671, 0.6815, 0.9432], ["Al", 0.9447, 0.2192, 0.7179], ["O", 0.6585, 0.9362, 0.8415], ["O", 0.6631, 0.3974, 0.8098], ["O", 0.9511, 0.7568, 0.9101], ["O", 0.315, 0.9354, 0.7088], ["Be", 0.5505, 0.6728, 0.8959], ["O", 0.551, 0.5338, 0.9119], ["Be", 0.2949, 0.9175, 0.7439], ["O", 0.8238, 0.1767, 0.9634], ["O", 0.4615, 0.9992, 0.8211], ["O", 0.9306, 0.6843, 0.8038], ["Al", 0.1619, 0.1731, 0.6745], ["Be", 0.2712, 0.2505, 0.8803], ["O", 0.7285, 0.1251, 0.7997], ["Be", 0.271, 0.6545, 0.9297], ["Be", 0.7472, 0.1096, 0.8416], ["Be", 0.9937, 0.7767, 0.6747], ["Be", 0.1401, 0.6345, 0.737], ["O", 0.4425, 0.5478, 0.7113], ["O", 0.8576, 0.3213, 0.7083], ["O", 0.9904, 0.6405, 0.8556], ["O", 0.8248, 0.6864, 0.9627], ["O", 0.0103, 0.0256, 0.6573], ["O", 0.6725, 0.19, 0.8575], ["O", 0.9318, 0.198, 0.8467], ["Be", 0.0367, 0.6532, 0.778], ["Al", 0.3439, 0.8076, 0.6883], ["O", 0.9639, 0.2108, 0.7591], ["O", 0.9895, 0.5265, 0.7536], ["Be", 0.2618, 0.6411, 0.8789], ["Be", 0.6648, 0.9148, 0.7191], ["Be", 0.5971, 0.5897, 0.7282], ["O", 0.5103, 0.8336, 0.7031], ["Be", 0.6855, 0.5095, 0.6759], ["Al", 0.9805, 0.0599, 0.8466], ["O", 0.1687, 0.1355, 0.712], ["Be", 0.8518, 0.812, 0.8935], ["O", 0.8969, 0.4088, 0.8212], ["O", 0.351, 0.1742, 0.9615], ["O", 0.1586, 0.13, 0.8593], ["Al", 0.5247, 0.1965, 0.9405], ["O", 0.5216, 0.0347, 0.9618], ["O", 0.2499, 0.333, 0.7558], ["O", 0.1305, 0.7801, 0.7498], ["Be", 0.6752, 0.0772, 0.9463], ["O", 0.2657, 0.6061, 0.754], ["O", 0.6722, 0.5029, 0.7126], ["Be", 0.9815, 0.7734, 0.945], ["O", 0.7253, 0.3167, 0.756], ["O", 0.2075, 0.3436, 0.9633], ["O", 0.5034, 0.5264, 0.9639], ["O", 0.1429, 0.8189, 0.6585], ["Be", 0.725, 0.7922, 0.7511], ["O", 0.9992, 0.4775, 0.6577], ["O", 0.313, 0.6675, 0.9627], ["Al", 0.1525, 0.4965, 0.6783], ["O", 0.2136, 0.4966, 0.8557], ["Be", 0.8545, 0.8966, 0.6996], ["O", 0.4603, 0.9941, 0.6599], ["Al", 0.7515, 0.3054, 0.7952], ["Al", 0.992, 0.6234, 0.8953], ["Al", 0.3941, 0.086, 0.6848], ["O", 0.8321, 0.1947, 0.658], ["O", 0.4462, 0.4943, 0.8106], ["O", 0.5373, 0.2871, 0.9068], ["Al", 0.3736, 0.4619, 0.9308], ["O", 0.3145, 0.1577, 0.6582], ["Al", 0.7001, 0.3105, 0.8881], ["O", 0.2558, 0.2768, 0.9143], ["O", 0.4081, 0.3761, 0.8665], ["O", 0.8707, 0.4363, 0.907], ["O", 0.6108, 0.6387, 0.7623], ["O", 0.151, 0.6702, 0.8039], ["Be", 0.1182, 0.312, 0.7735], ["O", 0.1476, 0.4103, 0.801], ["Al", 0.5417, 0.9345, 0.7915], ["O", 0.3547, 0.1769, 0.814], ["O", 0.1767, 0.3377, 0.657], ["Be", 0.2646, 0.0808, 0.8443], ["Al", 0.8407, 0.0623, 0.7809], ["Be", 0.8684, 0.4036, 0.7378], ["Al", 0.3891, 0.5076, 0.8475], ["Al", 0.879, 0.8174, 0.7989], ["O", 0.6958, 0.3626, 0.6604], ["O", 0.8414, 0.6602, 0.659], ["O", 0.1234, 0.3744, 0.7091], ["O", 0.3509, 0.7845, 0.8599], ["O", 0.8979, 0.8582, 0.7596], ["O", 0.6656, 0.8225, 0.6576], ["Be", 0.8332, 0.3285, 0.6731], ["Al", 0.6004, 0.3433, 0.7346], ["O", 0.4742, 0.3195, 0.7626], ["O", 0.1227, 0.8164, 0.962], ["O", 0.9745, 0.8497, 0.7028], ["O", 0.703, 0.4647, 0.8677], ["O", 0.6813, 0.9241, 0.7616], ["Be", 0.0809, 0.7345, 0.8263], ["Al", 0.1883, 0.1782, 0.9477], ["O", 0.4548, 0.7401, 0.8041], ["O", 0.6863, 0.1816, 0.9209], ["O", 0.8685, 0.8847, 0.8619], ["O", 0.6999, 0.7717, 0.7138], ["Al", 0.3234, 0.0134, 0.7956], ["Al", 0.8201, 0.523, 0.8348], ["Al", 0.3069, 0.21, 0.7407], ["O", 0.7114, 0.7858, 0.9091], ["O", 0.9799, 0.4809, 0.9633], ["Al", 0.4815, 0.3531, 0.8017], ["O", 0.8374, 0.0316, 0.7097], ["O", 0.6732, 0.3353, 0.9637], ["O", 0.3699, 0.0566, 0.8662], ["Al", 0.5427, 0.695, 0.6845], ["O", 0.4144, 0.956, 0.7681], ["O", 0.1899, 0.6448, 0.7028], ["Al", 0.2848, 0.4802, 0.7322], ["Be", 0.553, 0.423, 0.8869], ["Be", 0.7066, 0.8161, 0.8454], ["O", 0.332, 0.6566, 0.659], ["Be", 0.5629, 0.6489, 0.7957], ["Al", 0.2669, 0.609, 0.7934], ["Be", 0.3249, 0.9079, 0.8487], ["O", 0.3696, 0.6087, 0.9103], ["O", 0.1907, 0.9094, 0.8263], ["O", 0.4546, 0.2174, 0.7127], ["O", 0.032, 0.0275, 0.9617], ["Al", 0.0442, 0.3854, 0.8342], ["Be", 0.5124, 0.105, 0.8494], ["O", 0.9399, 0.0104, 0.8069], ["O", 0.2272, 0.0339, 0.7596], ["Al", 0.8361, 0.3446, 0.9428], ["O", 0.5314, 0.6828, 0.8604], ["O", 0.5471, 0.5289, 0.6598], ["O", 0.708, 0.739, 0.8149], ["O", 0.1633, 0.6498, 0.9054]]}, "structure_after_r2scan": {"lattice_angstrom": [[9.228, 5.328, 0.0], [-9.228, 5.328, 0.0], [0.0, 0.0, 44.112]], "sites_fractional": [["Si", 0.9994, 0.4941, 0.6205], ["Si", 0.1606, 0.8289, 0.6215], ["Si", 0.9982, 0.0011, 0.6206], ["Si", 0.1688, 0.3329, 0.6188], ["Si", 0.3344, 0.6642, 0.6206], ["Si", 0.3318, 0.1631, 0.6197], ["Si", 0.5097, 0.5034, 0.6226], ["Si", 0.6674, 0.8303, 0.6216], ["Si", 0.4932, 0.9963, 0.6225], ["Si", 0.671, 0.3342, 0.6225], ["Si", 0.8342, 0.6645, 0.6213], ["Si", 0.8318, 0.166, 0.622], ["C", 0.1665, 0.6641, 0.6075], ["C", 0.3293, 0.996, 0.6069], ["C", 0.1677, 0.1661, 0.606], ["C", 0.3388, 0.5002, 0.6074], ["C", 0.4995, 0.8329, 0.608], ["C", 0.5018, 0.3323, 0.6086], ["C", 0.6698, 0.6661, 0.6063], ["C", 0.8313, 0.9993, 0.6074], ["C", 0.6624, 0.1638, 0.6082], ["C", 0.835, 0.4985, 0.6069], ["C", 0.9978, 0.8328, 0.607], ["C", 0.0008, 0.3304, 0.6059], ["Si", 0.1665, 0.6662, 0.5644], ["Si", 0.3325, 0.999, 0.5642], ["Si", 0.1666, 0.1664, 0.5636], ["Si", 0.3351, 0.5005, 0.5643], ["Si", 0.5, 0.8337, 0.5646], ["Si", 0.5009, 0.3336, 0.5648], ["Si", 0.6675, 0.6666, 0.5642], ["Si", 0.8327, 0.9998, 0.5645], ["Si", 0.6654, 0.166, 0.5649], ["Si", 0.8335, 0.4996, 0.5642], ["Si", 0.9991, 0.8331, 0.5643], ["Si", 0.9998, 0.3326, 0.5638], ["C", 0.1667, 0.5, 0.55], ["C", 0.3333, 0.8333, 0.55], ["C", 0.1667, 1.0, 0.55], ["C", 0.3333, 0.3333, 0.55], ["C", 0.5, 0.6667, 0.55], ["C", 0.5, 0.1667, 0.55], ["C", 0.6667, 0.5, 0.55], ["C", 0.8333, 0.8333, 0.55], ["C", 0.6667, 1.0, 0.55], ["C", 0.8333, 0.3333, 0.55], ["C", 0.0, 0.6667, 0.55], ["C", 0.0, 0.1667, 0.55], ["Si", 0.1667, 0.5, 0.5071], ["Si", 0.3333, 0.8333, 0.5071], ["Si", 0.1667, 1.0, 0.5071], ["Si", 0.3333, 0.3333, 0.5071], ["Si", 0.5, 0.6667, 0.5071], ["Si", 0.5, 0.1667, 0.5071], ["Si", 0.6667, 0.5, 0.5071], ["Si", 0.8333, 0.8333, 0.5071], ["Si", 0.6667, 1.0, 0.5071], ["Si", 0.8333, 0.3333, 0.5071], ["Si", 0.0, 0.6667, 0.5071], ["Si", 0.0, 0.1667, 0.5071], ["C", 0.1667, 0.6667, 0.4928], ["C", 0.3333, 0.0, 0.4928], ["C", 0.1667, 0.1667, 0.4928], ["C", 0.3333, 0.5, 0.4928], ["C", 0.5, 0.8333, 0.4928], ["C", 0.5, 0.3333, 0.4928], ["C", 0.6667, 0.6667, 0.4928], ["C", 0.8333, 0.0, 0.4928], ["C", 0.6667, 0.1667, 0.4928], ["C", 0.8333, 0.5, 0.4928], ["C", 0.0, 0.8333, 0.4928], ["C", 0.0, 0.3333, 0.4928], ["Si", 0.1667, 0.6667, 0.45], ["Si", 0.3333, 0.0, 0.45], ["Si", 0.1667, 0.1667, 0.45], ["Si", 0.3333, 0.5, 0.45], ["Si", 0.5, 0.8333, 0.45], ["Si", 0.5, 0.3333, 0.45], ["Si", 0.6667, 0.6667, 0.45], ["Si", 0.8333, 0.0, 0.45], ["Si", 0.6667, 0.1667, 0.45], ["Si", 0.8333, 0.5, 0.45], ["Si", 0.0, 0.8333, 0.45], ["Si", 0.0, 0.3333, 0.45], ["C", 1.0, 0.5, 0.4359], ["C", 0.1667, 0.8333, 0.4359], ["C", 0.0, 0.0, 0.4359], ["C", 0.1667, 0.3333, 0.4359], ["C", 0.3333, 0.6667, 0.4359], ["C", 0.3333, 0.1667, 0.4359], ["C", 0.5, 0.5, 0.4359], ["C", 0.6667, 0.8333, 0.4359], ["C", 0.5, 1.0, 0.4359], ["C", 0.6667, 0.3333, 0.4359], ["C", 0.8333, 0.6667, 0.4359], ["C", 0.8333, 0.1667, 0.4359], ["Si", 1.0, 0.5, 0.3929], ["Si", 0.1667, 0.8333, 0.3929], ["Si", 0.0, 0.0, 0.3929], ["Si", 0.1667, 0.3333, 0.3929], ["Si", 0.3333, 0.6667, 0.3929], ["Si", 0.3333, 0.1667, 0.3929], ["Si", 0.5, 0.5, 0.3929], ["Si", 0.6667, 0.8333, 0.3929], ["Si", 0.5, 1.0, 0.3929], ["Si", 0.6667, 0.3333, 0.3929], ["Si", 0.8333, 0.6667, 0.3929], ["Si", 0.8333, 0.1667, 0.3929], ["C", 0.1667, 0.6667, 0.3786], ["C", 0.3333, 0.0, 0.3786], ["C", 0.1667, 0.1667, 0.3786], ["C", 0.3333, 0.5, 0.3786], ["C", 0.5, 0.8333, 0.3786], ["C", 0.5, 0.3333, 0.3786], ["C", 0.6667, 0.6667, 0.3786], ["C", 0.8333, 0.0, 0.3786], ["C", 0.6667, 0.1667, 0.3786], ["C", 0.8333, 0.5, 0.3786], ["C", 0.0, 0.8333, 0.3786], ["C", 0.0, 0.3333, 0.3786], ["H", 0.1667, 0.6667, 0.3544], ["H", 0.3333, 0.0, 0.3544], ["H", 0.1667, 0.1667, 0.3544], ["H", 0.3333, 0.5, 0.3544], ["H", 0.5, 0.8333, 0.3544], ["H", 0.5, 0.3333, 0.3544], ["H", 0.6667, 0.6667, 0.3544], ["H", 0.8333, 0.0, 0.3544], ["H", 0.6667, 0.1667, 0.3544], ["H", 0.8333, 0.5, 0.3544], ["H", 0.0, 0.8333, 0.3544], ["H", 0.0, 0.3333, 0.3544], ["Si", 0.9983, 0.4983, 0.9993], ["Si", 0.1561, 0.8273, 0.998], ["Si", 0.0026, 0.0033, 0.9992], ["Si", 0.175, 0.3387, 0.0003], ["Si", 0.3281, 0.669, 0.9986], ["Si", 0.3379, 0.166, 0.0006], ["Si", 0.4982, 0.505, 0.0013], ["Si", 0.6646, 0.8335, 1.0], ["Si", 0.5007, 0.0019, 0.0002], ["Si", 0.6689, 0.3362, 0.0013], ["Si", 0.8309, 0.6698, 0.0009], ["Si", 0.8345, 0.1678, 0.0013], ["C", 0.1624, 0.6662, 0.0138], ["C", 0.3303, 0.9962, 0.0128], ["C", 0.1709, 0.1686, 0.014], ["C", 0.3337, 0.5053, 0.0148], ["C", 0.4983, 0.8348, 0.0135], ["C", 0.5007, 0.3358, 0.0138], ["C", 0.6653, 0.6677, 0.0151], ["C", 0.8342, 0.0008, 0.0136], ["C", 0.6672, 0.1684, 0.0152], ["C", 0.8336, 0.5031, 0.0141], ["C", 0.9973, 0.8357, 0.0144], ["C", 0.0036, 0.3335, 0.0137], ["Si", 0.1656, 0.6665, 0.0565], ["Si", 0.3322, 0.9984, 0.0565], ["Si", 0.1674, 0.1668, 0.057], ["Si", 0.3331, 0.5012, 0.0572], ["Si", 0.4993, 0.8335, 0.0566], ["Si", 0.5, 0.3338, 0.0571], ["Si", 0.6665, 0.6669, 0.0574], ["Si", 0.8336, 0.9998, 0.0568], ["Si", 0.6667, 0.1667, 0.0575], ["Si", 0.8336, 0.5008, 0.057], ["Si", 0.9995, 0.8337, 0.0569], ["Si", 0.0012, 0.3336, 0.0569], ["C", 0.1667, 0.5, 0.0712], ["C", 0.3333, 0.8333, 0.0712], ["C", 0.1667, 1.0, 0.0712], ["C", 0.3333, 0.3333, 0.0712], ["C", 0.5, 0.6667, 0.0712], ["C", 0.5, 0.1667, 0.0712], ["C", 0.6667, 0.5, 0.0712], ["C", 0.8333, 0.8333, 0.0712], ["C", 0.6667, 1.0, 0.0712], ["C", 0.8333, 0.3333, 0.0712], ["C", 0.0, 0.6667, 0.0712], ["C", 0.0, 0.1667, 0.0712], ["Si", 0.1667, 0.5, 0.1142], ["Si", 0.3333, 0.8333, 0.1142], ["Si", 0.1667, 1.0, 0.1142], ["Si", 0.3333, 0.3333, 0.1142], ["Si", 0.5, 0.6667, 0.1142], ["Si", 0.5, 0.1667, 0.1142], ["Si", 0.6667, 0.5, 0.1142], ["Si", 0.8333, 0.8333, 0.1142], ["Si", 0.6667, 1.0, 0.1142], ["Si", 0.8333, 0.3333, 0.1142], ["Si", 0.0, 0.6667, 0.1142], ["Si", 0.0, 0.1667, 0.1142], ["C", 0.1667, 0.6667, 0.1285], ["C", 0.3333, 0.0, 0.1285], ["C", 0.1667, 0.1667, 0.1285], ["C", 0.3333, 0.5, 0.1285], ["C", 0.5, 0.8333, 0.1285], ["C", 0.5, 0.3333, 0.1285], ["C", 0.6667, 0.6667, 0.1285], ["C", 0.8333, 0.0, 0.1285], ["C", 0.6667, 0.1667, 0.1285], ["C", 0.8333, 0.5, 0.1285], ["C", 0.0, 0.8333, 0.1285], ["C", 0.0, 0.3333, 0.1285], ["Si", 0.1667, 0.6667, 0.1712], ["Si", 0.3333, 0.0, 0.1712], ["Si", 0.1667, 0.1667, 0.1712], ["Si", 0.3333, 0.5, 0.1712], ["Si", 0.5, 0.8333, 0.1712], ["Si", 0.5, 0.3333, 0.1712], ["Si", 0.6667, 0.6667, 0.1712], ["Si", 0.8333, 0.0, 0.1712], ["Si", 0.6667, 0.1667, 0.1712], ["Si", 0.8333, 0.5, 0.1712], ["Si", 0.0, 0.8333, 0.1712], ["Si", 0.0, 0.3333, 0.1712], ["C", 1.0, 0.5, 0.1854], ["C", 0.1667, 0.8333, 0.1854], ["C", 0.0, 0.0, 0.1854], ["C", 0.1667, 0.3333, 0.1854], ["C", 0.3333, 0.6667, 0.1854], ["C", 0.3333, 0.1667, 0.1854], ["C", 0.5, 0.5, 0.1854], ["C", 0.6667, 0.8333, 0.1854], ["C", 0.5, 1.0, 0.1854], ["C", 0.6667, 0.3333, 0.1854], ["C", 0.8333, 0.6667, 0.1854], ["C", 0.8333, 0.1667, 0.1854], ["Si", 1.0, 0.5, 0.2283], ["Si", 0.1667, 0.8333, 0.2283], ["Si", 0.0, 0.0, 0.2283], ["Si", 0.1667, 0.3333, 0.2283], ["Si", 0.3333, 0.6667, 0.2283], ["Si", 0.3333, 0.1667, 0.2283], ["Si", 0.5, 0.5, 0.2283], ["Si", 0.6667, 0.8333, 0.2283], ["Si", 0.5, 1.0, 0.2283], ["Si", 0.6667, 0.3333, 0.2283], ["Si", 0.8333, 0.6667, 0.2283], ["Si", 0.8333, 0.1667, 0.2283], ["C", 0.1667, 0.6667, 0.2426], ["C", 0.3333, 0.0, 0.2426], ["C", 0.1667, 0.1667, 0.2426], ["C", 0.3333, 0.5, 0.2426], ["C", 0.5, 0.8333, 0.2426], ["C", 0.5, 0.3333, 0.2426], ["C", 0.6667, 0.6667, 0.2426], ["C", 0.8333, 0.0, 0.2426], ["C", 0.6667, 0.1667, 0.2426], ["C", 0.8333, 0.5, 0.2426], ["C", 0.0, 0.8333, 0.2426], ["C", 0.0, 0.3333, 0.2426], ["H", 0.1667, 0.6667, 0.2669], ["H", 0.3333, 0.0, 0.2669], ["H", 0.1667, 0.1667, 0.2669], ["H", 0.3333, 0.5, 0.2669], ["H", 0.5, 0.8333, 0.2669], ["H", 0.5, 0.3333, 0.2669], ["H", 0.6667, 0.6667, 0.2669], ["H", 0.8333, 0.0, 0.2669], ["H", 0.6667, 0.1667, 0.2669], ["H", 0.8333, 0.5, 0.2669], ["H", 0.0, 0.8333, 0.2669], ["H", 0.0, 0.3333, 0.2669], ["Be", 0.4869, 0.7804, 0.8452], ["Al", 0.0498, 0.8701, 0.7399], ["O", 0.6621, 0.8247, 0.9634], ["Al", 0.6641, 0.6751, 0.9439], ["Al", 0.9382, 0.2031, 0.7178], ["O", 0.6519, 0.9134, 0.8422], ["O", 0.6553, 0.3728, 0.8102], ["O", 0.9464, 0.7379, 0.9102], ["O", 0.3084, 0.9168, 0.7087], ["Be", 0.546, 0.6519, 0.8955], ["O", 0.5442, 0.5139, 0.9116], ["Be", 0.2897, 0.899, 0.7436], ["O", 0.8218, 0.1693, 0.9637], ["O", 0.4547, 0.9761, 0.8212], ["O", 0.9232, 0.6604, 0.8039], ["Al", 0.163, 0.1681, 0.6738], ["Be", 0.2643, 0.2297, 0.8805], ["O", 0.7216, 0.1024, 0.7998], ["Be", 0.2687, 0.6422, 0.9298], ["Be", 0.7408, 0.0864, 0.8424], ["Be", 0.9926, 0.7713, 0.6744], ["Be", 0.1366, 0.6138, 0.7375], ["O", 0.4373, 0.5324, 0.7109], ["O", 0.8509, 0.3057, 0.7084], ["O", 0.9834, 0.6195, 0.8557], ["O", 0.8228, 0.6807, 0.9629], ["O", 0.011, 0.0209, 0.6572], ["O", 0.6651, 0.1665, 0.8582], ["O", 0.9251, 0.1743, 0.8472], ["Be", 0.0302, 0.629, 0.7786], ["Al", 0.342, 0.7917, 0.6887], ["O", 0.9584, 0.1908, 0.7591], ["O", 0.9852, 0.5048, 0.7541], ["Be", 0.2565, 0.6193, 0.8792], ["Be", 0.66, 0.8975, 0.7196], ["Be", 0.5883, 0.5683, 0.728], ["O", 0.5071, 0.8179, 0.7037], ["Be", 0.6802, 0.4951, 0.676], ["Al", 0.9747, 0.0371, 0.8465], ["O", 0.175, 0.1303, 0.7106], ["Be", 0.8461, 0.7901, 0.8933], ["O", 0.8901, 0.3852, 0.8217], ["O", 0.3489, 0.1676, 0.9618], ["O", 0.1519, 0.106, 0.8599], ["Al", 0.5211, 0.184, 0.9409], ["O", 0.5189, 0.0267, 0.9624], ["O", 0.245, 0.3138, 0.7558], ["O", 0.1256, 0.7577, 0.7504], ["Be", 0.6725, 0.0653, 0.9468], ["O", 0.2599, 0.5839, 0.7544], ["O", 0.6645, 0.4834, 0.7128], ["Be", 0.9783, 0.7589, 0.9449], ["O", 0.7198, 0.2973, 0.7564], ["O", 0.2087, 0.3376, 0.9632], ["O", 0.5027, 0.5235, 0.9639], ["O", 0.1411, 0.8168, 0.6583], ["Be", 0.7172, 0.7697, 0.7514], ["O", 0.9971, 0.4712, 0.6579], ["O", 0.3124, 0.6652, 0.9627], ["Al", 0.1478, 0.4823, 0.6782], ["O", 0.2079, 0.474, 0.8562], ["Be", 0.8517, 0.8827, 0.701], ["O", 0.456, 0.9832, 0.6597], ["Al", 0.7449, 0.2825, 0.7956], ["Al", 0.9877, 0.6048, 0.8952], ["Al", 0.3821, 0.0675, 0.6844], ["O", 0.8309, 0.1871, 0.6578], ["O", 0.4401, 0.4716, 0.8105], ["O", 0.5296, 0.2665, 0.9066], ["Al", 0.37, 0.4473, 0.9308], ["O", 0.3146, 0.152, 0.6578], ["Al", 0.6936, 0.2897, 0.8882], ["O", 0.2498, 0.262, 0.9142], ["O", 0.4013, 0.3528, 0.8662], ["O", 0.8664, 0.4184, 0.9067], ["O", 0.6019, 0.6163, 0.762], ["O", 0.1441, 0.6466, 0.8043], ["Be", 0.113, 0.2906, 0.7736], ["O", 0.1413, 0.3875, 0.8014], ["Al", 0.5343, 0.9123, 0.7913], ["O", 0.3466, 0.1536, 0.8141], ["O", 0.1764, 0.3334, 0.6567], ["Be", 0.2578, 0.0571, 0.8446], ["Al", 0.8349, 0.042, 0.7809], ["Be", 0.8622, 0.3843, 0.7383], ["Al", 0.3826, 0.4844, 0.8473], ["Al", 0.8718, 0.7939, 0.7995], ["O", 0.6946, 0.356, 0.6602], ["O", 0.8405, 0.6566, 0.6591], ["O", 0.1162, 0.3574, 0.7089], ["O", 0.3454, 0.762, 0.8601], ["O", 0.8886, 0.831, 0.7601], ["O", 0.6604, 0.8131, 0.6577], ["Be", 0.829, 0.3183, 0.6731], ["Al", 0.5946, 0.3223, 0.7346], ["O", 0.4677, 0.2964, 0.7626], ["O", 0.1207, 0.8112, 0.9621], ["O", 0.9738, 0.8393, 0.7036], ["O", 0.6963, 0.4437, 0.8679], ["O", 0.6757, 0.9025, 0.7617], ["Be", 0.0738, 0.7116, 0.8265], ["Al", 0.1853, 0.1692, 0.948], ["O", 0.4478, 0.7186, 0.8043], ["O", 0.6828, 0.1675, 0.9214], ["O", 0.8621, 0.8609, 0.8616], ["O", 0.6963, 0.7542, 0.7139], ["Al", 0.3161, 0.9911, 0.7956], ["Al", 0.813, 0.4995, 0.835], ["Al", 0.3015, 0.1902, 0.7404], ["O", 0.706, 0.7674, 0.9088], ["O", 0.9755, 0.4738, 0.9632], ["Al", 0.4743, 0.3293, 0.8017], ["O", 0.8312, 0.0154, 0.7101], ["O", 0.67, 0.327, 0.9635], ["O", 0.3625, 0.0321, 0.8663], ["Al", 0.541, 0.6816, 0.6842], ["O", 0.4081, 0.9358, 0.768], ["O", 0.1879, 0.6285, 0.7033], ["Al", 0.2791, 0.4598, 0.732], ["Be", 0.5456, 0.4019, 0.8869], ["Be", 0.6999, 0.7938, 0.8453], ["O", 0.3291, 0.6495, 0.6588], ["Be", 0.556, 0.6257, 0.7955], ["Al", 0.2601, 0.5862, 0.7937], ["Be", 0.3188, 0.8845, 0.8485], ["O", 0.3656, 0.5936, 0.9107], ["O", 0.1835, 0.8861, 0.8262], ["O", 0.4517, 0.1964, 0.7127], ["O", 0.028, 0.023, 0.9621], ["Al", 0.0378, 0.362, 0.8346], ["Be", 0.5052, 0.0814, 0.8496], ["O", 0.933, 0.988, 0.8069], ["O", 0.2187, 0.0121, 0.7591], ["Al", 0.8328, 0.3333, 0.943], ["O", 0.525, 0.6592, 0.8603], ["O", 0.5455, 0.522, 0.6597], ["O", 0.7005, 0.7163, 0.8149], ["O", 0.1586, 0.6319, 0.9055]]}, "definitions": "The barrier for holes is the channel's valence edge less the insulator's, and that for electrons is the insulator's conduction edge less the channel's. By our own rule, the glass's valence edge passes over one filled level for every 20 anions, which in oxides usually puts it 0.2 to 0.7 eV under the highest, and with nitrogen can put it further. Its conduction edge passes over up to as many empty levels that are spread over fewer than ten atoms.", "run_times": ["r²SCAN and HSE06 on the channel's crystal (8 atoms): 8 s on 16 vCPUs (Intel Xeon).", "melt, quench and vibrations of the glass with PET-MAD, 6 runs (135 atoms): 2,128 to 3,064 s each on 4 vCPUs (AMD EPYC).", "r²SCAN relaxation of the glass in the DFT code, 6 runs (135 atoms): 170 to 282 s each on 16 vCPUs (AMD EPYC, Intel Xeon).", "levels of the glass in the DFT code, once with HSE06 and twice with dielectric-dependent PBE0, 6 runs (135 atoms): 142 to 281 s each on 16 vCPUs (AMD EPYC, Intel Xeon).", "melt and quench of the insulator on the channel with PET-MAD, 10 runs (306 atoms): 1,136 to 3,053 s each on 16 vCPUs (AMD EPYC, Intel Xeon).", "r²SCAN relaxation of the stack in the DFT code, 10 runs (402 atoms): 158 to 465 s each on 16 vCPUs (Intel Xeon)."]}